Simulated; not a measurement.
{"formula": "Lu2V2O7", "space_group": "Fd-3m", "property": "surface energy and work function", "of": {"face": "(3 3 1)", "terminations": ["O, with O at 0.10 Å and Lu3VO4 at 0.38 Å beneath it as cut", "2 O, with O at 0.39 Å beneath it as cut"]}, "method": {"name": "r²SCAN on a slab", "program": "dft", "known_error": "In our r²SCAN tests on four faces of Fe and Ni, work functions were 0.25 to 1.0 eV too low, and Fe's mean surface energy matched measurement; other magnets' are untested."}, "notes": ["The slab was started in the crystal's magnetic order, and no other was tried at the face.", "The surface stress is rough: in our test on one face of a metal, it went from 0.8 to 1.9 N/m with the mesh and the thickness.", "The moments are sizes, for each element's outermost atoms, however deep those lie. Each is within a sphere whose radius is about 0.4 of its atom's shortest bond, so a change in that bond at the face changes the value by that alone.", "The cut parts a slightly buckled plane of atoms, and a face that ends in the whole plane can have very different values.", "The cut breaks 11.2 Lu–O (2.14 to 2.41 Å) and 8.4 V–O (1.93 Å) bonds per nm², for the two new faces together.", "The slab's two sides differ, so its energy and stress are their means, and any pair of numbers is in the order of the terminations.", "The slab's atoms weren't shaken in DFT, so any distortion that orders the orbitals at the face may have been missed. In our tests with a U on six faces whose ions have a choice of orbitals, shaking lowered two surface energies, by 12 and 23%.", "The slab is bare and stoichiometric. A learned potential (PET-OMat) chose its cut and starting positions, from which r²SCAN relaxed it, with its middle held. A reconstruction may have been missed, and no other thickness was tried.", "The remaining notes are on the crystal's structure and ground state.", "Without a U, r²SCAN can turn an insulating oxide or halide with moments into a metal.", "r²SCAN can give a metal moments that are too large, or that the real one lacks, and can choose the wrong order."], "caution": "Some of these results are doubtful; see the notes after them.", "structure": {"origin_choice": 2, "cell": {"a": 9.899}, "sites": [["Lu", "16c", 0, 0, 0], ["V", "16d", 0.5, 0.5, 0.5], ["O", "8a", 0.125, 0.125, 0.125], ["O", "48f", 0.418, 0.125, 0.125]], "relaxed_in": "r²SCAN", "starting_structure": "a calculated one from the Materials Project", "slab": {"atoms": 110, "thickness_A": 11.4, "surface_cell": {"a": 7.0, "b": 15.65, "gamma": 77.1}}}, "values": {"mean_surface_energy_J_per_m2": 1.11, "work_function_eV": [4.47, 3.78], "mean_tensile_surface_stress_averaged_over_directions_N_per_m": 1.5, "outer_atoms_move_out_from_slab_middle_A": [{"O": -0.05}, {"O": -0.02}], "moment_within_spheres_of_topmost_atoms_μB": [{"V": 0.68}, {"V": {"least": 0.72, "greatest": 1.05}}], "their_moment_within_spheres_in_the_crystal_μB": [{"V": 0.83}, {"V": 0.83}]}, "ground_state": {"method": "r²SCAN", "program": "dft", "energy_above_hull_meV_per_atom": 45, "magnetic_order": "ferromagnetic"}, "notes_on_the_results": {"notes": ["In r²SCAN+U (U = 1 eV on V) the crystal has a gap of 0.55 eV. Here it's relaxed and cut without the U, since our slabs can't be started from the orbitals that it fills with one. The slab's d or f electrons may still have settled in other orbitals than the crystal's, which isn't checked directly.", "Another cut of this face gives 1.11 J/m², as the mean of its two sides.", "The remaining notes are on the crystal's structure and ground state.", "Learned potentials relaxed some other structures of this formula and put them higher, and DFT didn't calculate them, so one may still be lower.", "The V ions lie on a symmetry axis and, by a rough count from the net moment, may have their d level partly filled, and no run started from a Jahn–Teller distortion that alternates from ion to ion. So r²SCAN could have missed a gap that needs such a distortion, or an order of the orbitals or charges."]}, "run_times": {"this_property": ["The learned potential PET-OMat, first guess at the structure, which DFT may not use (22 atoms): 9 s on 4 vCPUs (AMD EPYC).", "The learned potential PET-OMat, screening and relaxations of candidate slabs, 5 runs: from 7 s (at most 96 atoms) to 3.7 min (at most 96 atoms, 4 faces) on 16 vCPUs (AMD EPYC), summing to 11 min.", "r²SCAN relaxation in a fixed cell, 2 runs (spin-polarised, cell with vacuum): 99 min (66 atoms, 24 k-points, 11 steps) and 3.2 h (88 atoms, 18 k-points, 13 steps) on 16 vCPUs.", "r²SCAN relaxation in a fixed cell, 2 runs (110 atoms, 18 k-points, spin-polarised, cell with vacuum): 2.3 h (8 steps) and 2.7 h (11 steps) on 32 vCPUs (Intel Xeon).", "r²SCAN single point, 4 runs (spin-polarised): from 13 min (44 atoms, 480 k-points) to 87 min (110 atoms, 32 k-points, cell with vacuum) on 32 vCPUs, summing to 3.4 h.", "r²SCAN single point, 3 runs (spin-polarised): from 5.1 min (22 atoms, 912 k-points) to 35 min (66 atoms, 48 k-points, cell with vacuum) on 16 vCPUs, summing to 49 min.", "Together these used 363 vCPU-hours.", "These runs were for 4 cuts of its faces together."]}}